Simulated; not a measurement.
{"material": "amorphous SiO₂/largely crystalline HfO₂ with an oxide layer of 75% Na and 25% Ta", "family": "dipole layers between amorphous silica and largely crystalline hafnia", "design": {"dopant": "Na", "codopant": "Ta", "share": 25}, "added_cations_1e14_per_cm2": {"Na": 5.44, "Ta": 1.81}, "method": "Learned potentials made this structure. NEP89 quenched the two films, and PET-MAD relaxed them, and then, with every mass set to 25 u, melted the middle of the stack at 5000 K, held it at 3200 K for 4.5 ps, cooled it to 1400 K in 9 ps and then to 100 K, and relaxed it. r²SCAN at 500 eV (PAW, Γ point, dipole correction) then relaxed it for up to 12 steps, towards 0.12 eV/Å. Atoms tagged 0 stayed where the potentials put them, and those tagged 2 moved as one body. The undoped stacks' and crystalline oxides' values were calculated beforehand in the DFT code, with the same PAW files. A threshold shift is the vacuum step of a blank, which is the same stack with a layer of HfO₂, less this stack's.", "check_against_measurements": "This method missed its check: for six elements, differences between mean shifts were 0.32 V off, where 0.25 was allowed and predicting no change gives 0.44. That supports a large change's direction, and not its size. The other quantities are unchecked. No measured shift was compared for Na.", "limits": "There is no silicon channel, gate metal or fixed charge, and the layer was put at the interface by hand. The potentials have no explicit long-range electrostatics. PET-MAD's energies favour large dipoles more than r²SCAN's do, so it probably exaggerates differences between layers. The slab's free faces can set its gap. The melt's height is fixed by an assumed volume for each oxide, which the added thickness mostly repeats.", "note": "This is one small glass. Its step scatters from glass to glass by 0.6 to 1.2 V, depending on the layer, so only the mean of many is a prediction. A state's shares are as the DFT code divides it among the atoms, and another division would give other shares.", "zero_of_the_shifts": "The blank only adds HfO₂ to HfO₂, which should shift nothing, yet its vacuum step lies 0.26 ± 0.05 V from that of the stack with no layer, for an unknown cause. So the zero of these shifts is unsure by about that much, and those from the blank were mostly more negative than the measured ones.", "threshold_shift_of_all_cells_V": {"mean": -1.334, "standard_error": 0.088, "cells": 127, "mean_from_the_stack_with_no_layer": -1.066}, "r2SCAN": {"vacuum_step_hafnia_less_silica_eV": -0.903, "slab_gap_eV": 3.498, "highest_filled_state_shares": {"O": 0.92, "Si": 0.0, "Hf": 0.06, "Na": 0.01, "Ta": 0.01}, "lowest_empty_state_shares": {"O": 0.34, "Si": 0.01, "Hf": 0.08, "Na": 0.01, "Ta": 0.56}, "threshold_shift_V": -0.188, "largest_force_left_eV_per_angstrom": 0.084, "dopants": {"Na": {"effective_coordination_number": 3.22, "oxygen_bond_angstrom": 2.306, "share_of_its_oxygens_on_Si": 0.64, "share_of_its_oxygens_on_Hf": 0.57}, "Ta": {"effective_coordination_number": 5.34, "oxygen_bond_angstrom": 1.948, "share_of_its_oxygens_on_Si": 0.2, "share_of_its_oxygens_on_Hf": 0.7}}, "Si_O_Si_bridges": 42, "oxygens_on_one_Si": 11, "O_O_bonds": 0}, "structure_from_the_learned_potentials": {"cell_angstrom": [10.5, 10.5, 29.0], "elements": "O O O Si O O Si Si O O O O O O Si O O Si Si O O O Si O O Si Si Si Si O O O Si Si O O O O O O O O O Si O Si O O O O O O Si Si Si O Si O Si O Si O O Si O Si Si O O O O O O O Hf Hf O O O Hf O O O Hf O Hf Hf O O O O Hf O Hf O O Hf O Hf O Hf O O Hf O Hf O O O O O O Hf O O O O Hf Hf Hf O O O O O Hf O Hf O O O Hf Hf Hf O O Hf O Hf O O O O O Na O Ta Na Na O O Ta Na O Na Na O O O O", "tags": "0101010001001100011110011111000000101000011100110011001110000000111100112121111221111222211111112111122221221222211122112221111212112112212211211111111111111111", "positions_angstrom": [[1.491, 1.993, 8.947], [0.174, 3.878, 13.237], [9.067, 2.102, 5.441], [5.31, 9.752, 12.962], [9.126, 8.83, 7.598], [2.213, 4.36, 14.751], [10.117, 4.784, 8.322], [3.852, 3.66, 6.61], [1.049, 8.034, 7.665], [5.329, 8.465, 10.027], [8.272, 7.332, 5.598], [5.706, 0.946, 8.168], [7.4, 1.966, 10.055], [0.336, 10.128, 9.15], [5.2, 6.271, 7.224], [8.322, 10.027, 5.403], [3.523, 3.583, 8.17], [0.734, 0.95, 9.977], [1.378, 3.132, 14.108], [1.839, 0.6, 11.092], [7.738, 7.341, 10.606], [2.605, 4.09, 5.697], [10.39, 8.672, 8.601], [3.991, 0.073, 12.422], [8.256, 4.841, 14.028], [8.51, 2.083, 11.29], [6.804, 8.747, 10.537], [9.274, 4.575, 12.776], [1.323, 4.971, 6.072], [8.034, 4.657, 5.794], [4.728, 7.453, 6.218], [4.507, 6.543, 8.672], [7.152, 0.854, 8.919], [3.943, 8.838, 6.514], [2.852, 7.628, 10.464], [4.949, 4.838, 6.52], [9.772, 5.168, 9.851], [9.481, 3.463, 7.618], [6.614, 1.457, 5.722], [8.233, 0.871, 7.7], [0.058, 4.29, 5.332], [7.446, 9.887, 9.591], [1.535, 10.154, 13.497], [3.94, 7.91, 9.378], [1.112, 4.947, 7.7], [1.286, 8.006, 6.053], [8.507, 3.696, 11.663], [2.324, 2.172, 13.188], [4.82, 10.1, 6.088], [6.773, 6.34, 7.485], [8.541, 2.734, 15.584], [10.164, 7.768, 9.953], [9.26, 3.594, 6.001], [5.319, 1.043, 6.577], [2.359, 3.317, 9.221], [4.913, 8.172, 13.289], [2.436, 0.625, 12.626], [9.29, 6.03, 7.683], [9.034, 8.709, 5.974], [0.013, 8.662, 5.324], [8.076, 6.075, 6.602], [2.578, 8.879, 5.664], [1.52, 6.485, 5.575], [8.101, 0.973, 6.077], [6.594, 9.455, 11.992], [4.012, 7.756, 14.594], [9.232, 6.588, 10.577], [9.518, 6.1, 12.12], [3.565, 8.89, 8.093], [4.25, 2.17, 6.181], [5.806, 0.079, 14.259], [9.953, 1.69, 10.59], [6.921, 5.381, 22.969], [5.11, 3.388, 19.59], [4.209, 5.618, 23.069], [3.892, 10.021, 19.094], [3.561, 3.739, 17.42], [2.541, 0.991, 19.721], [10.242, 4.983, 15.811], [4.325, 1.716, 23.108], [8.233, 0.267, 23.111], [4.82, 6.024, 17.973], [9.135, 4.564, 18.055], [9.079, 8.321, 16.226], [3.597, 0.759, 17.368], [6.99, 7.309, 22.283], [1.427, 3.574, 21.5], [5.287, 7.331, 23.502], [0.007, 3.498, 23.088], [7.55, 3.69, 19.848], [7.075, 9.047, 16.282], [1.242, 6.146, 15.243], [7.397, 7.198, 18.756], [9.387, 2.851, 19.489], [8.357, 1.431, 20.705], [2.649, 6.509, 19.998], [9.583, 9.089, 22.904], [5.054, 8.935, 17.836], [3.91, 4.959, 19.318], [2.112, 6.416, 16.927], [6.423, 2.161, 18.617], [8.049, 8.067, 23.676], [8.336, 6.191, 21.138], [9.199, 5.118, 22.663], [5.716, 1.965, 21.676], [2.466, 2.246, 18.184], [2.739, 2.125, 22.027], [4.919, 5.405, 21.254], [3.827, 9.091, 15.455], [2.355, 5.031, 22.506], [3.004, 0.007, 23.268], [8.508, 9.022, 21.194], [6.411, 3.887, 21.521], [5.788, 0.519, 19.524], [3.294, 9.433, 20.96], [2.21, 3.768, 19.637], [10.282, 6.778, 23.149], [4.198, 8.945, 22.738], [6.151, 7.356, 17.294], [5.394, 10.301, 16.214], [4.656, 3.666, 23.583], [5.517, 0.026, 23.229], [8.044, 3.305, 22.567], [2.222, 4.095, 10.52], [10.012, 7.557, 17.772], [9.012, 6.227, 19.241], [9.7, 10.355, 16.067], [9.41, 1.81, 22.446], [0.442, 2.22, 17.95], [0.231, 0.361, 23.056], [10.421, 7.724, 14.945], [4.761, 4.635, 15.993], [6.853, 0.125, 21.603], [1.506, 7.392, 18.532], [0.709, 2.134, 15.26], [2.902, 7.359, 22.964], [1.712, 0.229, 21.535], [6.61, 4.348, 16.764], [1.319, 6.836, 21.757], [5.824, 8.78, 21.335], [0.309, 1.884, 20.855], [10.147, 4.508, 20.777], [0.861, 8.805, 21.872], [0.19, 6.999, 20.058], [6.341, 5.987, 13.462], [2.668, 7.054, 14.022], [8.401, 4.713, 16.021], [1.692, 8.383, 12.11], [1.814, 9.947, 15.739], [2.198, 9.137, 18.345], [6.034, 1.578, 16.791], [9.744, 1.672, 16.483], [6.697, 2.262, 14.029], [5.23, 4.036, 14.302], [2.994, 5.726, 11.678], [9.799, 0.007, 13.467], [7.89, 6.61, 16.107], [8.467, 1.753, 18.042], [4.962, 6.676, 15.432], [8.258, 1.275, 12.607]]}, "structure_after_r2SCAN": {"cell_angstrom": [10.5, 10.5, 29.0], "elements": "O O O Si O O Si Si O O O O O O Si O O Si Si O O O Si O O Si Si Si Si O O O Si Si O O O O O O O O O Si O Si O O O O O O Si Si Si O Si O Si O Si O O Si O Si Si O O O O O O O Hf Hf O O O Hf O O O Hf O Hf Hf O O O O Hf O Hf O O Hf O Hf O Hf O O Hf O Hf O O O O O O Hf O O O O Hf Hf Hf O O O O O Hf O Hf O O O Hf Hf Hf O O Hf O Hf O O O O O Na O Ta Na Na O O Ta Na O Na Na O O O O", "tags": "0101010001001100011110011111000000101000011100110011001110000000111100112121111221111222211111112111122221221222211122112221111212112112212211211111111111111111", "positions_angstrom": [[1.491, 1.993, 8.947], [0.251, 4.012, 13.207], [9.067, 2.102, 5.441], [5.257, 9.662, 12.924], [9.126, 8.83, 7.598], [2.25, 4.251, 14.787], [10.117, 4.784, 8.322], [3.852, 3.66, 6.61], [1.049, 8.034, 7.665], [5.324, 8.464, 10.007], [8.272, 7.332, 5.598], [5.706, 0.946, 8.168], [7.407, 1.962, 10.054], [0.337, 10.131, 9.116], [5.2, 6.271, 7.224], [8.322, 10.027, 5.403], [3.523, 3.583, 8.17], [0.745, 0.932, 9.963], [1.356, 3.094, 14.066], [1.871, 0.556, 11.037], [7.743, 7.345, 10.562], [2.605, 4.09, 5.697], [10.39, 8.672, 8.601], [3.996, 0.078, 12.398], [8.196, 4.693, 13.95], [8.526, 2.058, 11.283], [6.795, 8.738, 10.524], [9.272, 4.564, 12.747], [1.323, 4.971, 6.072], [8.034, 4.657, 5.794], [4.728, 7.453, 6.218], [4.507, 6.543, 8.672], [7.152, 0.854, 8.919], [3.943, 8.838, 6.514], [2.819, 7.642, 10.423], [4.949, 4.838, 6.52], [9.801, 5.188, 9.847], [9.481, 3.463, 7.618], [6.614, 1.457, 5.722], [8.233, 0.871, 7.7], [0.058, 4.29, 5.332], [7.439, 9.886, 9.586], [1.506, 10.088, 13.414], [3.934, 7.912, 9.368], [1.112, 4.947, 7.7], [1.286, 8.006, 6.053], [8.595, 3.67, 11.595], [2.266, 2.126, 13.134], [4.82, 10.1, 6.088], [6.773, 6.34, 7.485], [8.385, 2.647, 15.609], [10.174, 7.784, 9.966], [9.26, 3.594, 6.001], [5.319, 1.043, 6.577], [2.389, 3.287, 9.244], [4.788, 8.085, 13.113], [2.426, 0.575, 12.585], [9.29, 6.03, 7.683], [9.034, 8.709, 5.974], [0.013, 8.662, 5.324], [8.076, 6.075, 6.602], [2.578, 8.879, 5.664], [1.52, 6.485, 5.575], [8.101, 0.973, 6.077], [6.578, 9.422, 11.984], [3.858, 7.626, 14.384], [9.228, 6.594, 10.569], [9.49, 6.104, 12.114], [3.565, 8.89, 8.093], [4.25, 2.17, 6.181], [5.76, -0.118, 14.275], [9.96, 1.64, 10.588], [6.839, 4.983, 22.888], [5.057, 3.014, 19.481], [4.127, 5.22, 22.988], [3.785, 9.612, 19.009], [3.464, 3.414, 17.347], [2.485, 0.633, 19.668], [10.126, 4.958, 15.699], [4.243, 1.317, 23.027], [8.151, -0.132, 23.03], [4.553, 5.767, 17.827], [8.953, 4.372, 17.924], [8.964, 8.232, 16.226], [3.514, 0.408, 17.313], [6.908, 6.91, 22.201], [1.345, 3.176, 21.418], [5.205, 6.933, 23.421], [-0.075, 3.1, 23.007], [7.492, 3.328, 19.786], [6.965, 8.841, 16.324], [1.08, 6.093, 15.059], [7.159, 6.816, 18.662], [9.316, 2.516, 19.442], [8.238, 1.06, 20.598], [2.54, 6.141, 19.881], [9.501, 8.69, 22.823], [4.866, 8.532, 17.683], [3.847, 4.629, 19.22], [1.975, 6.305, 16.725], [6.382, 1.704, 18.686], [7.967, 7.668, 23.594], [8.254, 5.793, 21.057], [9.117, 4.72, 22.581], [5.634, 1.567, 21.594], [2.415, 1.91, 18.146], [2.657, 1.726, 21.946], [4.837, 5.007, 21.173], [3.692, 8.927, 15.294], [2.273, 4.632, 22.425], [2.922, -0.391, 23.187], [8.426, 8.624, 21.112], [6.329, 3.488, 21.439], [5.694, 0.046, 19.499], [3.207, 9.034, 20.885], [2.178, 3.411, 19.595], [10.2, 6.38, 23.067], [4.116, 8.547, 22.657], [6.036, 6.939, 17.088], [5.267, 10.028, 16.205], [4.574, 3.267, 23.502], [5.435, -0.372, 23.147], [7.962, 2.907, 22.486], [2.267, 4.058, 10.546], [9.841, 7.406, 17.784], [8.85, 6.012, 19.154], [9.621, 10.26, 15.952], [9.328, 1.412, 22.364], [0.387, 2.001, 17.868], [0.149, -0.038, 22.975], [10.371, 7.736, 14.937], [4.33, 4.466, 15.789], [6.771, -0.273, 21.522], [1.371, 7.068, 18.446], [0.571, 2.119, 15.14], [2.82, 6.96, 22.883], [1.63, -0.17, 21.454], [6.385, 4.652, 16.436], [1.237, 6.438, 21.676], [5.742, 8.381, 21.254], [0.209, 1.492, 20.766], [10.085, 4.11, 20.709], [0.779, 8.406, 21.79], [0.093, 6.601, 19.985], [6.176, 5.572, 13.478], [2.513, 6.941, 13.771], [8.28, 4.602, 15.988], [1.522, 8.346, 11.984], [1.637, 9.613, 15.639], [2.006, 8.83, 18.354], [5.953, 1.294, 16.851], [9.667, 1.557, 16.395], [6.614, 2.049, 14.069], [5.035, 3.684, 14.274], [2.968, 5.776, 11.63], [9.753, -0.103, 13.455], [7.888, 6.547, 15.935], [8.422, 1.484, 17.961], [4.738, 6.481, 15.184], [8.26, 1.266, 12.605]]}, "run_times": ["melt and quench of 2 cells with the learned potential PET-MAD, 64 runs (160 atoms): 1,994 to 6,026 s each on 4 vCPUs (AMD EPYC, Intel Xeon).", "r²SCAN relaxation, 127 runs (160 atoms): 106 to 1,113 s each on 16 vCPUs (AMD EPYC, Intel Xeon).", "HSE06 single point, 4 runs (160 atoms): 590 to 739 s each on 16 vCPUs (AMD EPYC, Intel Xeon)."]}